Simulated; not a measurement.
{"formula": "Tl2AgCuCl5", "space_group": "Cmc2_1", "property": "plasma frequency and Fermi velocity", "method": {"name": "r²SCAN+U+rVV10 (U = 3 eV on Cu)", "program": "The DFT code and BoltzTraP2 26.3.1", "known_error": "In our tests on 28 metals, its plasma frequencies missed the measured ones by 13% in the median and were mostly too high, most of all in the magnets Fe and FeSn, at 1.7 and 2.6 times the measured."}, "notes": ["BoltzTraP2 interpolated the bands from 338 irreducible k-points. The sums over the Fermi surface are at 300 K, without spin–orbit coupling. The plasma frequency is Drude's, unscreened. All electrons are taken to have one mean free path λ, which isn't calculated. Correlations that make electrons heavier are left out.", "These figures depend on the U, and this method can leave a real Mott insulator metallic.", "These are the figures of the magnetic order that is given, and can change much with that order.", "The remaining notes are on the crystal's structure and ground state.", "r²SCAN+U+rVV10 can choose the wrong magnetic order, or give one to a crystal that really has none."], "caution": "The crystal's structure or ground state is in some doubt; see the notes after the results.", "structure": {"cell": {"a": 3.991, "b": 18.026, "c": 12.272}, "sites": [["Tl", "4a", 0, 0.118, 0], ["Tl", "4a", 0, 0.1333, 0.3732], ["Ag", "4a", 0, 0.209, 0.6718], ["Cu", "4a", 0, 0.4476, 0.2483], ["Cl", "4a", 0, 0.0396, 0.6655], ["Cl", "4a", 0, 0.2944, 0.0319], ["Cl", "4a", 0, 0.3165, 0.3121], ["Cl", "4a", 0, 0.3576, 0.6841], ["Cl", "4a", 0, 0.5051, 0.4129]], "relaxed_in": "r²SCAN+U+rVV10 (U = 3 eV on Cu)", "starting_structure": "a calculated one from the Alexandria database"}, "values": {"plasma_frequency_eV": 1.14, "rms_fermi_velocity_1e5_m_per_s": 1.56, "resistivity_times_mean_free_path_1e-16_ohm_m2": 64.0, "lowest_plasma_frequency_eV": 0.35, "highest_plasma_frequency_eV": 1.57, "resistivity_times_mean_free_path_along_best_axis_1e-16_ohm_m2": 35.9, "resistivity_times_mean_free_path_along_worst_axis_1e-16_ohm_m2": 519}, "ground_state": {"method": "r²SCAN+U+rVV10", "program": "dft", "energy_above_hull_meV_per_atom": 45, "magnetic_order": "antiferromagnetic", "kind_of_order_is_decided_in_this_method": false}, "notes_on_the_results": {"notes": ["The plasma frequency is 1.57 eV along a, 1.14 along c and 0.35 along b, with a root mean square of 1.14. On their own k-mesh, these sums have 0.50 states per eV and atom at the Fermi level.", "The resistivity times λ is 35.9 × 10⁻¹⁶ Ω m² along a, 58.5 along c and 519 along b, with a harmonic mean of 64.0.", "The remaining notes are on the crystal's structure and ground state.", "The crystal's relaxation moved far from the starting structure.", "The magnetic order is undecided, since the lowest states are too close to rank with confidence.", "The crystal comes out as a metal with its U, which suits insulators: a U favours moments, and an order of charges or orbitals that would open a gap can be missed."]}, "run_times": {"this_property": ["r²SCAN+U+rVV10 single point with band energies, 5 runs (18 atoms, 240 k-points, spin-polarised): from 2.4 min (bands at 56 k-points) to 5.8 min (bands at 148 k-points) on 16 vCPUs (Intel Xeon), summing to 20 min.", "BoltzTraP2, band interpolation and Boltzmann transport, 3 runs (18 atoms): from 4 s (12 bands, 56 irreducible k-points) to 4 s (14 bands, 338 irreducible k-points) on 4 vCPUs (AMD EPYC), summing to 12 s.", "Together these used 5.3 vCPU-hours."]}}